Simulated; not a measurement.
{"material": "amorphous SiO₂/largely crystalline HfO₂ with an oxide layer of 75% Li and 25% Y", "family": "dipole layers between amorphous silica and largely crystalline hafnia", "design": {"dopant": "Y", "codopant": "Li", "share": 75}, "added_cations_1e14_per_cm2": {"Li": 5.44, "Y": 1.81}, "method": "Learned potentials made this structure. NEP89 quenched the two films, and PET-MAD relaxed them, and then, with every mass set to 25 u, melted the middle of the stack at 5000 K, held it at 3200 K for 4.5 ps, cooled it to 1400 K in 9 ps and then to 100 K, and relaxed it. r²SCAN at 500 eV (PAW, Γ point, dipole correction) then relaxed it for up to 12 steps, towards 0.12 eV/Å. Atoms tagged 0 stayed where the potentials put them, and those tagged 2 moved as one body. The undoped stacks' and crystalline oxides' values were calculated beforehand in the DFT code, with the same PAW files. A threshold shift is the vacuum step of a blank, which is the same stack with a layer of HfO₂, less this stack's.", "check_against_measurements": "This method missed its check: for six elements, differences between mean shifts were 0.32 V off, where 0.25 was allowed and predicting no change gives 0.44. That supports a large change's direction, and not its size. The other quantities are unchecked. No measured shift was compared for Li. Measured with Y alone, in other stacks: −0.14 V for 0.1 nm of its oxide, and −0.22 V for 0.7 nm (Zheng et al., IEEE Transactions on Electron Devices, 2022).", "limits": "There is no silicon channel, gate metal or fixed charge, and the layer was put at the interface by hand. The potentials have no explicit long-range electrostatics. PET-MAD's energies favour large dipoles more than r²SCAN's do, so it probably exaggerates differences between layers. The slab's free faces can set its gap. The melt's height is fixed by an assumed volume for each oxide, which the added thickness mostly repeats.", "note": "This is one small glass. Its step scatters from glass to glass by 0.6 to 1.2 V, depending on the layer, so only the mean of many is a prediction. A state's shares are as the DFT code divides it among the atoms, and another division would give other shares.", "zero_of_the_shifts": "The blank only adds HfO₂ to HfO₂, which should shift nothing, yet its vacuum step lies 0.26 ± 0.05 V from that of the stack with no layer, for an unknown cause. So the zero of these shifts is unsure by about that much, and those from the blank were mostly more negative than the measured ones.", "threshold_shift_of_all_cells_V": {"mean": -0.751, "standard_error": 0.082, "cells": 127, "mean_from_the_stack_with_no_layer": -0.49}, "r2SCAN": {"vacuum_step_hafnia_less_silica_eV": 0.088, "slab_gap_eV": 4.116, "highest_filled_state_shares": {"O": 0.95, "Si": 0.0, "Hf": 0.05, "Li": 0.0, "Y": 0.0}, "lowest_empty_state_shares": {"O": 0.62, "Si": 0.19, "Hf": 0.11, "Li": 0.05, "Y": 0.02}, "threshold_shift_V": -1.607, "largest_force_left_eV_per_angstrom": 0.08, "dopants": {"Li": {"effective_coordination_number": 3.3, "oxygen_bond_angstrom": 1.968, "share_of_its_oxygens_on_Si": 0.75, "share_of_its_oxygens_on_Hf": 0.44}, "Y": {"effective_coordination_number": 4.78, "oxygen_bond_angstrom": 2.285, "share_of_its_oxygens_on_Si": 0.33, "share_of_its_oxygens_on_Hf": 0.92}}, "Si_O_Si_bridges": 41, "oxygens_on_one_Si": 14, "O_O_bonds": 0}, "structure_from_the_learned_potentials": {"cell_angstrom": [10.5, 10.5, 28.0], "elements": "O Si O Si O O O Si O O Si Si O O Si Si O Si O Si O O O O O O Si O O Si Si O Si O O O O O O O O O Si O Si Si Si Si O O O O O O O O Si Si O O O O Si Si O O Si O O O O Si O O Hf O Hf O O O O O O O Hf Hf O Hf O O O O O O O O O O O Hf O Hf O O O Hf Hf O Hf O Hf O O O O Hf O O O O O Hf Hf Hf O Hf O Hf O O O O O Hf Hf O Hf Hf Hf O Hf O Hf O O Li Li Li O Y Y O O O Li Li Li O", "tags": "10011010111001110001011000111001110010000001100101111000100010110011111012112111111111122212211122222221211122212221212122211111222121122221112211111111111111", "positions_angstrom": [[6.414, 2.012, 12.356], [8.084, 5.656, 6.57], [2.458, 1.23, 7.766], [2.06, 0.515, 11.746], [3.984, 6.096, 9.912], [4.621, 7.228, 5.475], [2.396, 3.029, 9.811], [8.967, 0.831, 7.154], [3.606, 6.973, 12.38], [5.674, 8.355, 10.541], [2.77, 3.299, 11.35], [7.81, 8.662, 6.771], [7.625, 8.585, 8.404], [8.342, 6.404, 10.642], [3.189, 8.255, 15.5], [6.66, 9.218, 9.596], [8.011, 5.58, 8.198], [2.859, 3.557, 5.737], [8.404, 7.239, 6.243], [7.572, 5.568, 11.774], [5.014, 1.647, 7.212], [8.634, 4.751, 12.762], [9.237, 1.6, 11.215], [6.356, 9.006, 6.139], [0.539, 3.223, 7.934], [4.599, 8.04, 7.938], [5.893, 2.962, 11.104], [9.492, 4.176, 9.936], [6.669, 6.472, 12.715], [5.016, 5.669, 5.889], [3.93, 6.607, 8.364], [7.337, 10.282, 10.625], [1.203, 7.386, 9.161], [2.317, 4.798, 11.68], [9.648, 1.973, 6.205], [4.716, 5.544, 7.467], [1.281, 0.666, 10.28], [10.43, 6.488, 8.922], [6.643, 5.344, 5.805], [5.637, 10.237, 8.728], [2.336, 6.854, 8.122], [2.965, 3.714, 7.348], [6.07, 1.26, 8.359], [6.759, 4.315, 11.084], [2.914, 6.229, 11.18], [10.417, 3.417, 6.416], [4.815, 8.59, 6.409], [8.722, 0.09, 11.432], [9.85, 0.458, 8.448], [9.696, 9.528, 10.664], [8.882, 10.266, 12.993], [2.07, 2.138, 12.252], [1.706, 7.165, 10.674], [3.967, 4.629, 5.142], [7.546, 1.38, 7.712], [0.984, 8.976, 9.014], [6.735, 2.274, 13.97], [3.644, 0.997, 6.624], [3.87, 9.921, 6.194], [9.304, 4.615, 6.185], [4.37, 3.24, 11.508], [1.226, 3.705, 5.433], [9.124, 5.615, 9.41], [8.208, 4.155, 14.214], [8.76, 9.914, 6.366], [3.258, 1.998, 5.377], [0.188, 10.188, 9.609], [3.626, 9.848, 15.837], [5.974, 2.213, 9.674], [6.56, 3.92, 14.268], [6.005, 9.512, 13.345], [2.073, 2.758, 8.3], [3.3, 2.686, 16.324], [3.269, 9.16, 21.036], [8.921, 3.992, 17.346], [8.512, 7.939, 19.176], [1.517, 8.046, 21.322], [1.54, 7.425, 19.152], [2.006, 0.97, 17.885], [1.964, 5.418, 15.068], [3.561, 10.497, 11.556], [7.157, 3.095, 17.056], [6.977, 0.138, 17.576], [8.309, 5.468, 18.574], [2.349, 0.907, 15.988], [3.402, 6.638, 18.702], [4.996, 2.531, 19.093], [10.267, 0.133, 22.425], [8.516, 4.231, 22.851], [5.015, 4.23, 22.858], [2.942, 4.746, 18.051], [8.519, 1.425, 22.8], [1.519, 9.485, 22.848], [8.745, 9.812, 15.523], [5.23, 5.694, 17.727], [10.056, 7.757, 16.977], [10.266, 9.161, 21.035], [8.516, 9.483, 22.851], [5.016, 6.674, 22.801], [3.268, 5.38, 22.427], [10.264, 1.384, 20.84], [3.269, 0.13, 22.427], [1.514, 6.675, 22.794], [8.65, 2.57, 19.153], [1.513, 1.426, 22.797], [0.026, 1.504, 18.688], [10.166, 6.688, 18.7], [0.126, 5.28, 17.368], [6.767, 0.131, 22.427], [3.269, 3.911, 21.036], [8.515, 2.795, 21.325], [6.913, 7.987, 16.964], [6.763, 3.912, 21.037], [3.269, 1.384, 20.845], [5.017, 9.482, 22.854], [0.369, 6.444, 15.518], [6.762, 6.634, 20.845], [3.196, 7.277, 16.808], [6.764, 9.162, 21.035], [1.38, 2.934, 19.306], [10.266, 6.633, 20.84], [8.516, 8.046, 21.324], [6.765, 5.38, 22.429], [10.299, 9.354, 14.158], [4.985, 7.804, 19.239], [8.577, 9.179, 17.407], [9.854, 10.252, 18.414], [5.337, 7.887, 12.57], [1.52, 4.233, 22.85], [3.268, 6.634, 20.843], [5.02, 1.425, 22.803], [8.433, 2.474, 14.141], [8.518, 6.672, 22.795], [3.123, 2.79, 18.392], [6.652, 6.771, 18.534], [10.268, 3.909, 21.036], [5.017, 8.044, 21.326], [1.518, 2.795, 21.323], [10.268, 5.381, 22.424], [9.912, 7.42, 14.095], [6.822, 1.835, 18.516], [10.08, 2.401, 16.98], [5.016, 2.794, 21.327], [6.765, 1.386, 20.843], [1.091, 10.236, 12.743], [9.898, 2.462, 9.56], [9.381, 1.224, 15.652], [4.081, 9.632, 9.983], [4.514, 7.776, 14.674], [6.08, 9.628, 15.476], [3.79, 5.017, 15.996], [0.645, 0.591, 15.138], [9.01, 4.859, 15.395], [1.63, 8.275, 15.033], [10.193, 1.447, 12.976], [8.927, 3.364, 11.425], [5.143, 0.43, 12.554], [5.95, 1.262, 14.855]]}, "structure_after_r2SCAN": {"cell_angstrom": [10.5, 10.5, 28.0], "elements": "O Si O Si O O O Si O O Si Si O O Si Si O Si O Si O O O O O O Si O O Si Si O Si O O O O O O O O O Si O Si Si Si Si O O O O O O O O Si Si O O O O Si Si O O Si O O O O Si O O Hf O Hf O O O O O O O Hf Hf O Hf O O O O O O O O O O O Hf O Hf O O O Hf Hf O Hf O Hf O O O O Hf O O O O O Hf Hf Hf O Hf O Hf O O O O O Hf Hf O Hf Hf Hf O Hf O Hf O O Li Li Li O Y Y O O O Li Li Li O", "tags": "10011010111001110001011000111001110010000001100101111000100010110011111012112111111111122212211122222221211122212221212122211111222121122221112211111111111111", "positions_angstrom": [[6.516, 2.167, 12.34], [8.084, 5.656, 6.57], [2.458, 1.23, 7.766], [2.102, 0.569, 11.732], [4.002, 6.12, 9.913], [4.621, 7.228, 5.475], [2.405, 3.085, 9.796], [8.967, 0.831, 7.154], [3.649, 7.07, 12.36], [5.701, 8.424, 10.583], [2.814, 3.353, 11.329], [7.81, 8.662, 6.771], [7.625, 8.585, 8.404], [8.336, 6.502, 10.604], [3.214, 8.577, 15.526], [6.69, 9.252, 9.613], [8.011, 5.58, 8.198], [2.859, 3.557, 5.737], [8.404, 7.239, 6.243], [7.571, 5.696, 11.764], [5.014, 1.647, 7.212], [8.67, 4.928, 12.74], [9.291, 1.684, 11.176], [6.356, 9.006, 6.139], [0.539, 3.223, 7.934], [4.599, 8.04, 7.938], [5.943, 3.057, 11.067], [9.483, 4.226, 9.962], [6.684, 6.615, 12.708], [5.016, 5.669, 5.889], [3.93, 6.607, 8.364], [7.393, 10.35, 10.59], [1.203, 7.388, 9.163], [2.384, 4.848, 11.698], [9.648, 1.973, 6.205], [4.716, 5.544, 7.467], [1.333, 0.688, 10.249], [10.43, 6.488, 8.922], [6.643, 5.344, 5.805], [5.637, 10.237, 8.728], [2.336, 6.854, 8.122], [2.965, 3.714, 7.348], [6.07, 1.26, 8.359], [6.754, 4.446, 11.058], [2.953, 6.289, 11.192], [10.417, 3.417, 6.416], [4.815, 8.59, 6.409], [8.766, 0.182, 11.434], [9.85, 0.458, 8.448], [9.736, 9.59, 10.698], [8.912, 10.437, 13.004], [2.118, 2.193, 12.221], [1.72, 7.179, 10.67], [3.967, 4.629, 5.142], [7.546, 1.38, 7.712], [0.984, 8.976, 9.014], [6.816, 2.492, 13.953], [3.644, 0.997, 6.624], [3.87, 9.921, 6.194], [9.304, 4.615, 6.185], [4.41, 3.273, 11.472], [1.226, 3.705, 5.433], [9.113, 5.653, 9.418], [8.264, 4.387, 14.223], [8.76, 9.914, 6.366], [3.258, 1.998, 5.377], [0.217, 10.21, 9.613], [3.678, 10.169, 15.793], [6.012, 2.257, 9.656], [6.616, 4.133, 14.233], [6.052, 9.674, 13.372], [2.073, 2.758, 8.3], [3.397, 3.052, 16.341], [3.351, 9.578, 21.068], [8.963, 4.356, 17.396], [8.588, 8.35, 19.2], [1.598, 8.464, 21.354], [1.616, 7.808, 19.179], [2.07, 1.345, 17.864], [2.043, 5.771, 15.133], [3.608, 10.547, 11.554], [7.209, 3.458, 17.093], [7.068, 0.519, 17.628], [8.379, 5.868, 18.605], [2.436, 1.281, 15.981], [3.476, 7.025, 18.75], [5.074, 2.922, 19.119], [10.349, 0.55, 22.457], [8.598, 4.648, 22.883], [5.096, 4.648, 22.89], [3.08, 5.115, 18.108], [8.6, 1.842, 22.832], [1.601, 9.902, 22.88], [8.838, 10.203, 15.565], [5.339, 6.112, 17.704], [10.138, 8.137, 17.003], [10.348, 9.578, 21.067], [8.597, 9.9, 22.882], [5.098, 7.091, 22.833], [3.35, 5.798, 22.459], [10.346, 1.801, 20.872], [3.351, 0.547, 22.459], [1.596, 7.092, 22.826], [8.733, 2.971, 19.174], [1.594, 1.844, 22.829], [0.105, 1.898, 18.716], [10.234, 7.083, 18.73], [0.176, 5.648, 17.406], [6.849, 0.548, 22.459], [3.351, 4.328, 21.068], [8.597, 3.212, 21.357], [7.011, 8.376, 16.976], [6.845, 4.329, 21.069], [3.35, 1.801, 20.877], [5.099, 9.899, 22.886], [0.425, 6.751, 15.573], [6.843, 7.052, 20.877], [3.237, 7.663, 16.866], [6.846, 9.58, 21.067], [1.469, 3.311, 19.325], [10.348, 7.05, 20.872], [8.597, 8.463, 21.356], [6.847, 5.797, 22.461], [10.341, 9.606, 14.233], [5.062, 8.191, 19.266], [8.67, 9.587, 17.458], [9.988, 10.626, 18.439], [5.349, 8.034, 12.655], [1.601, 4.65, 22.882], [3.35, 7.051, 20.875], [5.102, 1.842, 22.835], [8.505, 2.705, 14.142], [8.6, 7.089, 22.826], [3.207, 3.151, 18.414], [6.73, 7.173, 18.565], [10.35, 4.326, 21.067], [5.098, 8.461, 21.358], [1.6, 3.212, 21.355], [10.35, 5.798, 22.456], [9.917, 7.69, 14.16], [6.894, 2.212, 18.569], [10.151, 2.782, 17.004], [5.098, 3.211, 21.359], [6.847, 1.803, 20.875], [1.117, 10.329, 12.731], [9.909, 2.528, 9.577], [9.532, 1.585, 15.673], [4.133, 9.617, 10.029], [4.486, 7.981, 14.681], [6.164, 9.916, 15.512], [3.891, 5.389, 16.039], [0.764, 0.961, 15.069], [9.036, 5.129, 15.397], [1.655, 8.586, 15.073], [10.284, 1.587, 12.979], [8.958, 3.445, 11.478], [5.209, 0.573, 12.53], [6.002, 1.507, 14.843]]}, "run_times": ["melt and quench of 2 cells with the learned potential PET-MAD, 64 runs (158 atoms): 1,985 to 5,179 s each on 4 vCPUs (AMD EPYC, Intel Xeon).", "r²SCAN relaxation, 127 runs (158 atoms): 90 to 595 s each on 16 vCPUs (AMD EPYC, Intel Xeon).", "HSE06 single point, 4 runs (158 atoms): 403 to 1,016 s each on 16 vCPUs (AMD EPYC, Intel Xeon)."]}